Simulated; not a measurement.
{"formula": "CuCdAlTe3", "space_group": "Cm", "property": "point defect", "of": {"defect": "Cd vacancy"}, "method": {"name": "HSE06 supercell at one k-point, with the atoms held where r²SCAN+rVV10 left them after a search in PBEsol, and corrected for its size", "program": "VASP 6.6.1, with our DFT code for the band gap and the permittivities, and pydefect 0.10.1 for the correction", "known_error": "This sort of defect wasn't checked systematically, but donors' levels deeper than 0.1 eV were 0.3 eV from measured ones on average, and anion vacancies' 0.5 eV."}, "notes": ["Charges from +2 to −2 were calculated, in a supercell of 48 atoms whose images lie 10.7 Å apart. There, at one mean-value k-point, away from Γ, VASP relaxed 26 defect structures with PBEsol, and then, with r²SCAN+rVV10, the best at each charge that the defect held. A relaxation stops, often at its first step in the second functional, once it is predicted to gain under 4 meV more in the first or 8 meV in the second, and that gain is counted. One that runs out of steps may have up to 50 meV left. The size correction (after Kumagai and Oba) uses a static permittivity of 10.5 to 10.7 by axis.", "The remaining notes are on the crystal's structure and ground state.", "r²SCAN+rVV10 puts Cu's and Ag's filled d levels too high, so such a compound's gap is typically 0.6 to 1.1 eV too narrow, and can close."], "caution": "Some of these results are doubtful; see the notes after them.", "structure": {"cell": {"a": 14.451, "b": 4.342, "c": 6.21, "beta": 115.33}, "sites": [["Cu", "2a", 0, 0, 0], ["Cd", "2a", 0.3326, 0, 0.3168], ["Al", "2a", 0.6598, 0, 0.6341], ["Te", "2a", 0.1513, 0, 0.8802], ["Te", "2a", 0.5046, 0, 0.2199], ["Te", "2a", 0.8347, 0, 0.606]], "relaxed_in": "r²SCAN+rVV10", "starting_structure": "a calculated one, made by putting other elements into a structure from the Materials Project or the Crystallography Open Database and relaxing it with the learned potential PET-OMat"}, "values": {"host_band_gap_eV": 1.51, "further_charges_may_be_stable": true}, "ground_state": {"method": "r²SCAN+rVV10", "program": "our DFT code", "energy_above_hull_meV_per_atom": 16, "magnetic_order": "none"}, "repeats": [{"of": "the study of a defect in HSE06", "report": ["Where the record gives no value, any figure that this repeat has for it isn't a value either.", "Our DFT code repeated one HSE06 run for each charge that counts, on the structure that was picked from VASP's runs, with its own PAW files. Counting from the valence-band top, it has (0/−1) not settled (not settled); (−1/−2) at 0.35 eV (0.34 eV). VASP's values are in brackets. The gap, the step from the supercell's k-point to the true valence-band top and the permittivity weren't repeated. Our DFT code's orbitals weren't examined, so VASP's runs decide which states count.", "These further numbers aren't settled. By our DFT code's own states, at 0, −1 and −2, (0/−1) lies 0.17 eV inside the valence band.", "The repeat doesn't remove any doubt that the notes give."], "run_times": {"this_calculation": ["Our DFT code, HSE06 single point, 4 runs (1 k-point): from 77 s (47 atoms, charged cell) to 3.0 min (47 atoms, spin-polarised, charged cell) on 16 vCPUs (AMD EPYC), summing to 7.0 min.", "pydefect, finite-size charge corrections, 2 runs: 2 to 3 s each on 4 vCPUs (Intel Xeon).", "Our DFT code, r²SCAN+rVV10 single point with band energies (6 atoms, 135 k-points, bands at 26 k-points): 19 s on 4 vCPUs (AMD EPYC).", "Together these used 1.9 vCPU-hours."]}}], "notes_on_the_results": {"notes": ["VASP then ran HSE06 on three of the defect's structures and on the perfect cell, with the atoms held. Those are the states that were stable in r²SCAN or might become so, and the hybrid hasn't tested any other charge. The valence-band top is the perfect cell's highest level, moved by r²SCAN's step from its k-point to the true top, and the gap of 1.5 eV is HSE06's by our DFT code. These values leave out spin–orbit coupling, which narrows the ground state's gap by 0.10 eV.", "As the Fermi level rises through the gap, the defect's charge goes from 0 to −1, then −2. (0/−1) isn't settled: at a charge of 0, a further hole may well be held like the one before it, but this method can't show by how much. (−1/−2) lies 0.34 eV above the valence-band top and 1.17 eV below the conduction-band bottom. It isn't known whether the defect can turn positive.", "Counting from the valence-band top, the study from r²SCAN+rVV10's energies, in the same gap, has (0/−1) at 0.11 eV; (−1/−2) at 0.55 eV.", "At a charge of −2, its 4 nearest Te (at first 2.80 to 2.85 Å away) move about 0.3 Å inwards. At a charge of −1, with one unpaired electron, its 4 nearest Te (at first 2.80 to 2.85 Å away) move about 0.3 Å inwards.", "At a charge of +2 at least one starting structure didn't settle, or rearranged the whole cell, and is left out. At a charge of 0 or above, the vacancy's holes can bond the anions around it in many ways. So further starting structures brought those anions together, or moved one towards the empty site. The most promising new structures, if any, were also relaxed in r²SCAN+rVV10, and count where it finds them clearly lower. A still lower one isn't ruled out.", "These further numbers aren't settled. By HSE06's own states, at 0, −1 and −2, (0/−1) lies 0.16 eV inside the valence band."]}, "run_times": {"this_property": ["Our DFT code, r²SCAN single point, 2 runs (6 atoms): 11 s (48 k-points) and 22 s (243 k-points) on 4 vCPUs (AMD EPYC).", "Our DFT code, r²SCAN single point with band energies, 3 runs (6 atoms): from 10 s (48 k-points, bands at 5 k-points) to 23 s (48 k-points, bands at 110 k-points) on 4 vCPUs (AMD EPYC), summing to 46 s.", "Our DFT code, HSE06 single point with band energies (6 atoms, 72 k-points, bands at 1 k-point): 59 s on 16 vCPUs (AMD EPYC).", "Our DFT code, r²SCAN DFPT Γ-point phonons, permittivity and Born charges with their ground state (6 atoms, 135 k-points, further k-points of its own for the field's response): 52 s on 16 vCPUs (AMD EPYC).", "pydefect, finite-size charge corrections, 27 runs: 2 to 3 s each on 4 vCPUs, summing to 59 s.", "Its runs, timed or not, include those on the perfect crystal, and the semilocal search for the defect's structures."]}}